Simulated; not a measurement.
{"step": "Si–Si + a free H atom → Si• + H–Si, or a bridge of H", "site": "a vacancy of O", "place": "8.0 Å into the amorphous SiO₂ from interface 1, monolayer MoS₂ under amorphous SiO₂", "stack": "amorphous SiO₂ on monolayer MoS₂", "series": ["the reactions of one O vacancy (at O97, a vacancy of O) in a stack of amorphous SiO₂ on monolayer MoS₂, by the reagent", "the step Si–Si + a free H atom → Si• + H–Si, or a bridge of H, at the O vacancy of amorphous SiO₂ in a stack of amorphous SiO₂ on monolayer MoS₂, by its depth at interface 1, monolayer MoS₂ under amorphous SiO₂"], "model": "The clean cell has 183 atoms and is 12.7 × 11.0 Å in the plane. It repeats 6 Å of monolayer MoS₂ and 16 Å of amorphous SiO₂, with no vacuum. The periodic stack alternates unstrained monolayer MoS₂ with amorphous SiO₂, whose outermost O atoms are 14 Å apart, across van der Waals gaps. The oxide's faces have 2.9 hydroxyl groups per nm². The oxide was melted and quenched alone, between flat walls, on the learned potential NEP89, and then annealed on the learned potential PET-MAD, while a restraint kept the film from polarising along the normal. This one was chosen from 8 that r²SCAN+rVV10 relaxed, by their energies, gaps, built-in fields and odd coordinations. r²SCAN+rVV10 aged it by keeping whichever of 84 local disturbances lowered it, and relaxed its atoms and its period. It is one model of many possible local structures.", "method": "Plane-wave PAW DFT in our DFT code, with waves that fade out about a cutoff of 510 eV and end at 561, the one k-point (¼, ¼, ¼) and 0.01 eV of Gaussian smearing. A model of springs sketched routes for this step, with its possible partners and the sides from which they meet. A learned potential followed those, and proposed 3 routes. The meta-GGA r²SCAN took a single point at each one's top, and relaxed the ends of each, with all atoms free in a fixed lattice. It ran a climbing-image nudged elastic band of five inner images on 2 of them, and the one with about the lowest top is given, with a preference for the named bonds and for low ends. The screened hybrid HSE06 then relaxed that route's ends and band again. The values in the double range-separated hybrid HISS and the long-range corrected hybrid LC-ωPBE are single points on HSE06's structures. The values in the GGA RPBE are single points on r²SCAN's structures. In this stack r²SCAN has rVV10 and HSE06 has D3(BJ), and the others have no dispersion. The periodic images of each stage's fitted dipole are removed by this study's own model of layered dielectrics. In the model that corrects for periodic images, the sheet has its bulk crystal's permittivities over one layer's spacing, and a further 0.6 Å of vacuum, with smoothed edges, parts it from the insulator on each side. That width was fitted to the far atoms' potentials in 58 charged states of such stacks with glasses, and in five with h-BN. Every functional's start, top and end were solved with a search for lower electronic states. This is one step at one site of one model, and another mechanism can be lower. The energies have no vibrations, tunnelling or temperature.", "known_errors": "Against 10 measured activation energies of H₂'s reaction with dangling bonds and of the H's loss, with zero-point terms, HSE06 was 0.35 eV off on average (16% of their size). That missed our marks, but beat predicting no change between like cases. The others' mean misses were: HISS 0.36 eV (17%), r²SCAN 0.39 eV (18%). At the Si and Ge of a channel, its barriers counted from H₂ in the gas were on average 0.33 eV too low (21%), and its energies to free an H atom 0.48 eV too high (18%). Some of the measured barriers count from H₂ dissolved in the oxide, which could move that first error by 0.1 eV (6%) either way. Those are all in Si, SiGe, SiC or SiO₂, and no other material's, passivant's or step's energy was checked. In 162 cases drawn at random, a wider search from another seed found a top over 0.1 eV lower in r²SCAN for 11, by up to 1.05 eV (65% of its barrier). In 124 cases, VASP's r²SCAN barrier on the same structures differed by 0.01 eV on average (0.9%). A site alone was relaxed once from the clean stack's structure, with no search for lower forms. ", "notes": ["In HSE06 and r²SCAN an atom over 5 Å away moves by over 0.4 Å between the ends, so the energies may include a change in the stack itself.", "In r²SCAN the start lies under 0.03 eV below the top, and so is hardly a minimum."], "conventions": "The reaction energy is the end's less the start's. Each is this route's own local minimum, with the reactants or the products side by side, and their lowest form can lie well under it. Atoms keep their numbers in the clean stack, but for added ones and the site's own H, which follow those, and z runs across the layers. Each near atom is given in one periodic image, so a bond may cross the cell's edge. An IAO charge is an atom's charge in our DFT code's intrinsic atomic orbitals.", "bonds_in_HSE06": {"broken": ["Si55–Si73"], "formed": ["Si55–H184"]}, "barrier_eV": {"HSE06": 0.05, "HISS": 0.05, "LC-ωPBE": 0.06, "r²SCAN": 0.01, "RPBE": 0.0}, "reverse_barrier_eV": {"HSE06": 1.61, "HISS": 1.81, "LC-ωPBE": 1.75, "r²SCAN": 1.63, "RPBE": 2.03}, "reaction_energy_eV": {"HSE06": -1.56, "HISS": -1.75, "LC-ωPBE": -1.69, "r²SCAN": -1.61, "RPBE": -2.03}, "eV over the neutral site alone and a free H atom": {"start": {"HSE06": 0.05, "HISS": 0.14, "LC-ωPBE": 0.15, "r²SCAN": -0.08, "RPBE": 0.29}, "top": {"HSE06": 0.09, "HISS": 0.2, "LC-ωPBE": 0.22, "r²SCAN": -0.07, "RPBE": 0.29}, "end": {"HSE06": -1.52, "HISS": -1.61, "LC-ωPBE": -1.54, "r²SCAN": -1.69, "RPBE": -1.74}}, "agreement_of_the_functionals": {"spread_of_the_barrier": "0.06 eV, where HSE06's barrier is 0.05 eV", "all_give_the_reaction_energy_one_sign": true}, "paths": {"HSE06": {"distance_along_it_angstrom": [0.0, 0.89, 2.79, 5.24, 7.03, 8.92, 11.15], "uncorrected_energy_eV": [0.0, 0.05, -1.23, -1.44, -1.42, -1.46, -1.56], "lengths_angstrom": {"Si55–Si73": [2.43, 2.44, 3.08, 3.38, 3.57, 3.38, 3.65], "Si55–H184": [3.12, 2.53, 2.44, 2.55, 2.56, 1.48, 1.47]}}, "r²SCAN": {"distance_along_it_angstrom": [0.0, 0.56, 2.32, 5.24, 7.24, 8.62, 11.11], "uncorrected_energy_eV": [0.0, 0.01, -1.09, -1.45, -1.46, -1.38, -1.61], "lengths_angstrom": {"Si55–Si73": [2.44, 2.44, 2.99, 3.37, 3.57, 3.36, 3.66], "Si55–H184": [3.07, 2.68, 2.42, 2.56, 2.52, 2.24, 1.47]}}}, "hydrogen's_vibrations_in_r²SCAN": {"moving_atoms_with_all_others_held": ["H184"], "harmonic_modes_per_cm": {"start": [248, 360, 472], "top": ["250i", 448, 484], "end": [786, 837, 2240]}, "zero_point_energy_to_add_eV": {"barrier": {"H": -0.009, "D": -0.007}, "reverse_barrier": {"H": -0.182, "D": -0.128}, "reaction_energy": {"H": 0.172, "D": 0.122}}}, "rates": {"about": "Estimates as (kT/h) exp(−barrier/kT), with any zero-point term above, and with no entropy or tunnelling. They are for atoms that already lie as at that end, so the supply of a reactant isn't in them. A barrier under 0.15 eV has none, nor has a path with no top between its ends, or an end that is held or that lies over a dip. The isotope ratio is from the harmonic partition functions of the modes above. An error of 0.1 eV is a factor of 18 at 125 °C, and of 6 at 400 °C.", "reverse at 125 °C": {"log10_per_second": {"HSE06": -5.2, "HISS": -7.7, "LC-ωPBE": -6.9, "r²SCAN": -5.4, "RPBE": -10.5}, "spread_in_decades": 5.3, "rate_over_that_with_D_for_every_moving_H": 4.0}, "reverse at 400 °C": {"log10_per_second": {"HSE06": 2.5, "HISS": 1.0, "LC-ωPBE": 1.4, "r²SCAN": 2.3, "RPBE": -0.7}, "spread_in_decades": 3.2, "rate_over_that_with_D_for_every_moving_H": 2.2}}, "electrons_in_HSE06": {"gap of monolayer MoS₂, eV": 2.12, "start": {"iao_charges": {"H184": 0.01, "Si73": 1.37, "Si55": 1.39}, "hirshfeld_spins": {"H184": 0.76}, "localised orbitals over the valence edge of monolayer MoS₂": [{"eV": -2.0, "spin": "down", "filling": 1.0, "largest_shares": {"Si55": 0.24, "Si73": 0.23, "O146": 0.15, "O142": 0.06}}, {"eV": -1.52, "spin": "up", "filling": 1.0, "largest_shares": {"H184": 0.64}}]}, "top": {"iao_charges": {"H184": 0.0, "Si73": 1.36, "Si55": 1.39}, "hirshfeld_spins": {"H184": 0.64}, "localised orbitals over the valence edge of monolayer MoS₂": [{"eV": -2.1, "spin": "down", "filling": 1.0, "largest_shares": {"Si55": 0.09, "Si73": 0.09, "O146": 0.07, "O142": 0.04}}, {"eV": -0.95, "spin": "up", "filling": 1.0, "largest_shares": {"H184": 0.32, "Si55": 0.12, "Si73": 0.1, "O146": 0.06}}]}, "end": {"iao_charges": {"H184": -0.18, "Si73": 1.36, "Si55": 1.57}, "hirshfeld_spins": {"Si73": 0.6}, "localised orbitals over the valence edge of monolayer MoS₂": [{"eV": 0.35, "spin": "up", "filling": 1.0, "largest_shares": {"Si73": 0.51, "H184": 0.1, "O146": 0.09, "O142": 0.08}}]}}, "ends_in_HSE06": {"start": [{"atom": "H184", "bonds_angstrom": {}}, {"atom": "Si73", "bonds_angstrom": {"O90": 1.629, "O142": 1.629, "O146": 1.649, "Si55": 2.432}, "bond_angles_degrees": [87.8, 100.9, 104.9, 111.7, 124.4, 124.5]}, {"atom": "Si55", "bonds_angstrom": {"O109": 1.611, "O160": 1.621, "O168": 1.65, "Si73": 2.432}, "bond_angles_degrees": [95.9, 105.6, 106.6, 108.0, 114.2, 124.6]}], "end": [{"atom": "H184", "bonds_angstrom": {"Si55": 1.468}}, {"atom": "Si73", "bonds_angstrom": {"O142": 1.625, "O90": 1.629, "O146": 1.643}, "bond_angles_degrees": [104.1, 106.7, 109.6]}, {"atom": "Si55", "bonds_angstrom": {"H184": 1.468, "O168": 1.604, "O109": 1.61, "O160": 1.612}, "bond_angles_degrees": [103.4, 109.3, 109.5, 110.7, 110.8, 113.0]}]}, "near_atoms_in_HSE06_angstrom": {"start": {"H184": [-0.7, 0.3, -0.32], "Si73": [2.34, 0.11, 0.57], "O109": [-0.57, 0.64, 2.3], "O142": [2.06, 1.07, -0.71], "O112": [-1.34, -2.11, 0.01], "Si55": [0.76, -0.26, 2.38], "O134": [0.56, -1.77, -1.74], "O151": [-0.45, 2.83, -0.16], "Si74": [0.0, -2.76, -0.61], "O130": [0.42, 1.89, -2.5], "Si80": [1.87, 1.22, -2.33], "O161": [1.14, -3.01, 0.52], "O160": [0.29, -1.73, 2.9], "O136": [-2.37, 0.36, -2.46], "O90": [3.26, -1.05, -0.11], "Si59": [-0.44, 3.02, -1.76], "O146": [3.33, 0.85, 1.67], "Si68": [-0.81, 3.58, 1.22], "Si89": [-1.6, 1.57, 3.12], "O155": [-3.39, 1.87, -0.49], "O113": [-1.93, 2.77, 2.09], "O168": [1.72, 0.35, 3.57], "Si54": [3.29, 0.6, 3.28], "Si88": [-0.69, -2.37, 4.01], "Si51": [4.88, -1.03, -0.25], "O164": [-1.55, -1.25, 4.78], "O119": [5.43, 0.48, -0.44]}, "top, those over 0.1 Å from the start": {"H184": [0.0, 0.0, 0.0]}, "end, those over 0.1 Å from the start": {"H184": [0.27, 0.0, 1.6], "Si73": [2.58, -0.02, 0.16], "O109": [-0.45, 0.91, 3.85], "O142": [2.46, 1.18, -0.92], "O112": [-1.13, -1.99, 0.05], "Si55": [0.36, -0.22, 3.05], "O134": [0.88, -1.46, -1.52], "O151": [-0.42, 2.68, 0.01], "Si74": [0.26, -2.57, -0.53], "O130": [0.66, 2.16, -2.43], "Si80": [2.07, 1.4, -2.48], "O161": [1.27, -2.99, 0.67], "O160": [-0.21, -1.69, 3.4], "O136": [-2.19, 0.24, -2.33], "O90": [3.63, -1.07, -0.52], "Si59": [-0.37, 3.04, -1.58], "O146": [3.29, 0.53, 1.53], "Si68": [-0.76, 3.37, 1.43], "Si89": [-1.85, 1.71, 3.69], "O113": [-1.83, 2.46, 2.26], "O168": [1.85, -0.08, 3.61], "Si54": [3.33, 0.31, 3.12], "Si88": [-1.04, -2.41, 4.58], "Si51": [5.24, -1.05, -0.39], "O164": [-1.83, -1.3, 5.44], "O119": [5.78, 0.46, -0.54]}}, "other_routes_in_r²SCAN": ["Its start had the H atom bonded to the stack, and not free.", "Its top lies 0.01 eV under the given one's, and in it Si73–H184 doesn't change as named."], "run_times": ["r²SCAN relaxation in our DFT code (183 atoms): 63 s on 16 vCPUs (AMD EPYC).", "r²SCAN single point with a search for lower states in our DFT code, 5 runs (182 to 183 atoms): 136 to 804 s each on 16 vCPUs (AMD EPYC, Intel Xeon).", "sketches of the reaction's routes from a model of springs: 4 s on 2 vCPUs (AMD EPYC).", "searches for saddles and their ends with a learned potential, and not DFT (183 atoms): 25 s on one shared H100.", "r²SCAN single point in our DFT code, 3 runs (183 atoms): 59 to 82 s each on 16 vCPUs (AMD EPYC).", "r²SCAN relaxation of a reaction's end in our DFT code, 7 runs (182 to 183 atoms): 117 to 553 s each on 16 vCPUs (AMD EPYC, AMD EPYC 9755, Intel Xeon).", "r²SCAN elastic band in our DFT code, 2 runs (183 atoms): 2,136 to 2,878 s each on 16 vCPUs (AMD EPYC).", "HSE06 relaxation in our DFT code (183 atoms): 453 s on 16 vCPUs (AMD EPYC).", "HSE06 single point with a search for lower states in our DFT code, 5 runs (182 to 183 atoms): 909 to 1,627 s each on 16 vCPUs (AMD EPYC, Intel Xeon, Intel Xeon 6975P-C).", "HSE06 relaxation of a reaction's end in our DFT code, 3 runs (182 to 183 atoms): 661 to 1,172 s each on 16 vCPUs (AMD EPYC, Intel Xeon, Intel Xeon 6975P-C).", "HSE06 elastic band in our DFT code (183 atoms): 4,886 s on 32 vCPUs (AMD EPYC).", "HISS single point with a search for lower states in our DFT code, 5 runs (182 to 183 atoms): 997 to 2,102 s each on 16 vCPUs (AMD EPYC, Intel Xeon, Intel Xeon 6975P-C).", "RPBE single point with a search for lower states in our DFT code, 5 runs (182 to 183 atoms): 75 to 185 s each on 16 vCPUs (AMD EPYC, AMD EPYC 9R45, Intel Xeon).", "LC-ωPBE single point with a search for lower states in our DFT code, 4 runs (182 to 183 atoms): 3,679 to 5,324 s each on 16 vCPUs (Intel Xeon, Intel Xeon 6975P-C).", "LC-ωPBE single point with a search for lower states in our DFT code (183 atoms): 80 s on one H100.", "r²SCAN displacements of hydrogen in our DFT code, 3 runs (183 atoms): 252 to 458 s each on 16 vCPUs (AMD EPYC, Intel Xeon)."]}